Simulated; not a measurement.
{"material": "amorphous Ti₀.₆Nd₀.₄O₁.₈ on InGaP₂", "family": "amorphous insulators on silicon, germanium and other cubic channels", "design": {"channel": "InGaP2", "host": "Ti", "guest": "Nd", "share": 0.4, "nitrogen": 0}, "what": "one cell of amorphous Ti₀.₆Nd₀.₄O₁.₈", "formula": "Nd14Ti21O63", "method": "Quenched from the melt with the learned potential PET-MAD, which also gave the vibrations, and relaxed with its cell in r²SCAN (our DFT code). The gap with vibrations is from one snapshot, so its difference from the gap at rest is noisy. A gap is at Γ. It passes over one filled level for every 20 anions, and up to as many empty ones that are spread over fewer than ten atoms. The optical permittivity is from r²SCAN in VASP.", "check_against_measurements": {"summary": "This method failed its check, against internal photoemission from one group on 12 channels and photoemission from seven groups on silicon. Between channels, a change in the insulator's conduction edge over the channel's valence edge was 0.68 eV off (root mean square), where 0.5 was allowed and predicting no change gives 0.70. A change of insulator was 0.69 eV off for electrons, against 0.64, and 0.87 for holes, against 0.92. Without silica, both were about twice as far off as predicting no change. Against internal photoemission, the conduction edges of insulators other than silica lay 0.5 eV too low on silicon, on average, and 0.5 eV too high on germanium. Barriers for holes were 0.7 eV too high on average, and Al₂O₃'s and HfO₂'s on silicon 0.9 to 2.3 eV too high. Nine of the alloy channels weren't compared, SiGe among them. The channel's gap, which the barrier for electrons subtracts, is unchecked, as are the density, the permittivity and the bonds.", "properties": {}}, "known_limit": "Where our DFT code holds a lanthanide's 4f shell in the core, it uses pslibrary's PAW files with an added f projector. That projector was set by agreement with VASP, so a repeat in VASP isn't wholly independent.", "caveats": ["The learned potential treated Nd as La. DFT has Nd with its 4f shell in the core, so the edges leave out any 4f levels.", "By our own rule, a cell is partly crystallised if its cations' strongest Bragg peak is over half a perfect crystal's. Glassy ones have 0.15 to 0.4 of it, and some lie between.", "The hybrid's gaps of these glasses can miss those of real films by about 2 eV either way. Silica's is 9.9 eV against a measured 8.9 (Afanas'ev and Stesmans, 2000)."], "quench_ps": 14.4, "partly_crystallised": false, "density_g_cm3": 4.855, "optical_permittivity_zz": 4.315, "gap_ev": {"r2scan": 3.53, "hse06": 4.719, "dielectric_dependent_pbe0": 5.309, "dielectric_dependent_pbe0_with_vibrations": 4.949}, "cations": {"Nd": {"anions_around": 7.714, "median_bond_angstrom": 2.48}, "Ti": {"anions_around": 5.286, "median_bond_angstrom": 1.907}}, "largest_force_left_ev_angstrom": 0.064, "structure_from_learned_potential": {"lattice_angstrom": [[11.241, 0.0, 0.0], [0.0, 11.241, 0.0], [0.0, 0.0, 11.241]], "sites_fractional": [["O", 0.2769, 0.6992, 0.4205], ["Nd", 0.1193, 0.5518, 0.2521], ["Ti", 0.9751, 0.203, 0.4859], ["Nd", 0.6371, 0.7945, 0.0017], ["O", 0.2647, 0.9348, 0.4267], ["O", 0.6472, 0.2789, 0.9954], ["O", 0.4107, 0.0042, 0.2631], ["Nd", 0.3413, 0.5424, 0.5525], ["Nd", 0.0058, 0.8384, 0.0833], ["Ti", 0.9933, 0.6032, 0.5665], ["O", 0.7573, 0.8272, 0.1788], ["O", 0.871, 0.8091, 0.8937], ["Ti", 0.23, 0.283, 0.4395], ["Ti", 0.186, 0.1067, 0.6528], ["O", 0.5233, 0.8071, 0.3505], ["O", 0.5968, 0.0813, 0.7107], ["O", 0.5228, 0.1905, 0.1879], ["O", 0.3238, 0.5432, 0.199], ["Ti", 0.4215, 0.0685, 0.0937], ["O", 0.9097, 0.4655, 0.6113], ["Ti", 0.5013, 0.705, 0.7212], ["Nd", 0.3409, 0.7975, 0.2327], ["O", 0.6719, 0.6915, 0.7914], ["O", 0.689, 0.4006, 0.6459], ["O", 0.9631, 0.5901, 0.4116], ["Ti", 0.803, 0.7811, 0.7546], ["O", 0.5291, 0.0493, 0.4794], ["O", 0.4656, 0.1025, 0.933], ["O", 0.0905, 0.7632, 0.5582], ["Ti", 0.6432, 0.9736, 0.595], ["O", 0.2802, 0.1853, 0.0666], ["O", 0.837, 0.2187, 0.5846], ["Ti", 0.4867, 0.3099, 0.3236], ["O", 0.7946, 0.9351, 0.6842], ["O", 0.5418, 0.6318, 0.5424], ["O", 0.1149, 0.2046, 0.3648], ["Nd", 0.631, 0.4655, 0.8578], ["O", 0.8681, 0.4453, 0.9251], ["O", 0.571, 0.8388, 0.6187], ["O", 0.7883, 0.391, 0.1894], ["O", 0.1507, 0.4143, 0.8808], ["Ti", 0.1548, 0.0785, 0.0303], ["O", 0.7601, 0.1506, 0.1831], ["O", 0.348, 0.207, 0.3373], ["O", 0.1169, 0.2691, 0.5805], ["Nd", 0.7665, 0.4446, 0.4367], ["O", 0.5428, 0.9543, 0.096], ["O", 0.2909, 0.3695, 0.6948], ["Nd", 0.3255, 0.9314, 0.8395], ["O", 0.8803, 0.71, 0.6314], ["O", 0.7222, 0.0304, 0.9187], ["Ti", 0.4637, 0.5381, 0.1283], ["O", 0.0237, 0.067, 0.6258], ["O", 0.2339, 0.9515, 0.6561], ["O", 0.7293, 0.6541, 0.3805], ["O", 0.4904, 0.697, 0.1155], ["O", 0.9524, 0.8216, 0.312], ["O", 0.767, 0.2329, 0.8108], ["Nd", 0.5228, 0.2556, 0.6069], ["O", 0.2956, 0.9612, 0.0504], ["O", 0.0918, 0.9659, 0.9244], ["O", 0.7239, 0.9005, 0.458], ["O", 0.5225, 0.293, 0.801], ["O", 0.9887, 0.3012, 0.7746], ["Ti", 0.6271, 0.147, 0.873], ["Ti", 0.6645, 0.2765, 0.1491], ["Ti", 0.8378, 0.5027, 0.0798], ["Ti", 0.0136, 0.3579, 0.9439], ["O", 0.9222, 0.3246, 0.3902], ["Nd", 0.6399, 0.9981, 0.2773], ["Ti", 0.134, 0.3897, 0.7071], ["O", 0.4752, 0.7981, 0.8556], ["Nd", 0.9398, 0.9062, 0.5052], ["O", 0.4569, 0.4656, 0.9862], ["Nd", 0.9582, 0.2137, 0.2114], ["O", 0.3443, 0.7441, 0.6542], ["Nd", 0.3456, 0.3079, 0.9044], ["O", 0.132, 0.5373, 0.6403], ["O", 0.1542, 0.7334, 0.1552], ["Ti", 0.3733, 0.0549, 0.4126], ["O", 0.4238, 0.3758, 0.4615], ["O", 0.0229, 0.1971, 0.99], ["O", 0.0145, 0.4133, 0.1028], ["O", 0.2255, 0.1375, 0.8035], ["O", 0.0717, 0.0311, 0.155], ["O", 0.7007, 0.5734, 0.0388], ["Ti", 0.2425, 0.8105, 0.5384], ["O", 0.313, 0.1558, 0.5495], ["O", 0.9206, 0.0834, 0.3954], ["O", 0.5509, 0.4222, 0.2214], ["Ti", 0.6137, 0.7491, 0.4604], ["Ti", 0.834, 0.3314, 0.6944], ["Nd", 0.9136, 0.0739, 0.8233], ["O", 0.4694, 0.555, 0.7505], ["O", 0.6236, 0.2748, 0.3961], ["O", 0.9136, 0.6319, 0.1571], ["O", 0.2008, 0.4362, 0.4106], ["Ti", 0.8366, 0.7237, 0.2742]]}, "structure_after_r2scan": {"lattice_angstrom": [[11.137, -0.019, -0.336], [-0.019, 11.211, -0.038], [-0.336, -0.038, 11.056]], "sites_fractional": [["O", 0.2635, 0.6826, 0.4114], ["Nd", 0.1211, 0.5645, 0.2615], ["Ti", 0.9565, 0.1989, 0.4883], ["Nd", 0.6333, 0.789, 0.0056], ["O", 0.291, 0.9211, 0.4216], ["O", 0.6498, 0.2828, 0.9965], ["O", 0.4117, 0.0089, 0.2573], ["Nd", 0.3447, 0.5299, 0.5571], ["Nd", 0.9906, 0.8467, 0.098], ["Ti", 0.0051, 0.6124, 0.5713], ["O", 0.7598, 0.8281, 0.1839], ["O", 0.8631, 0.7955, 0.9185], ["Ti", 0.221, 0.2668, 0.4397], ["Ti", 0.1775, 0.1038, 0.6496], ["O", 0.5247, 0.8059, 0.3396], ["O", 0.6014, 0.0763, 0.7108], ["O", 0.521, 0.1942, 0.185], ["O", 0.3073, 0.5456, 0.1824], ["Ti", 0.4248, 0.0706, 0.09], ["O", 0.9405, 0.4618, 0.626], ["Ti", 0.5005, 0.7096, 0.7176], ["Nd", 0.3395, 0.8038, 0.2209], ["O", 0.6695, 0.6922, 0.7911], ["O", 0.703, 0.4322, 0.6564], ["O", 0.9585, 0.5849, 0.4142], ["Ti", 0.8069, 0.7749, 0.7681], ["O", 0.5467, 0.0606, 0.472], ["O", 0.4656, 0.1023, 0.9249], ["O", 0.0844, 0.7638, 0.5463], ["Ti", 0.6457, 0.9693, 0.5974], ["O", 0.2839, 0.181, 0.0583], ["O", 0.819, 0.2487, 0.5732], ["Ti", 0.4885, 0.3194, 0.3273], ["O", 0.7979, 0.929, 0.6962], ["O", 0.5306, 0.6365, 0.5414], ["O", 0.1053, 0.1787, 0.3684], ["Nd", 0.6216, 0.4643, 0.8571], ["O", 0.8707, 0.4423, 0.9192], ["O", 0.5593, 0.843, 0.61], ["O", 0.787, 0.3989, 0.1931], ["O", 0.1525, 0.417, 0.8802], ["Ti", 0.1534, 0.0722, 0.033], ["O", 0.7624, 0.15, 0.1835], ["O", 0.3506, 0.2123, 0.3421], ["O", 0.1077, 0.2649, 0.5787], ["Nd", 0.7844, 0.4453, 0.4361], ["O", 0.5475, 0.9551, 0.0948], ["O", 0.2784, 0.3673, 0.6915], ["Nd", 0.3162, 0.9268, 0.8347], ["O", 0.8906, 0.7059, 0.6488], ["O", 0.7338, 0.0419, 0.9258], ["Ti", 0.4467, 0.5383, 0.1181], ["O", 0.0051, 0.0727, 0.6302], ["O", 0.2122, 0.946, 0.6461], ["O", 0.7268, 0.6477, 0.3833], ["O", 0.4804, 0.6972, 0.1045], ["O", 0.9529, 0.8204, 0.3275], ["O", 0.7583, 0.239, 0.798], ["Nd", 0.5868, 0.2571, 0.5998], ["O", 0.2941, 0.9553, 0.0427], ["O", 0.0714, 0.9657, 0.9268], ["O", 0.7254, 0.89, 0.4628], ["O", 0.5212, 0.2926, 0.7851], ["O", 0.9918, 0.2898, 0.7805], ["Ti", 0.6267, 0.1489, 0.8757], ["Ti", 0.6656, 0.2765, 0.1573], ["Ti", 0.8398, 0.5028, 0.0794], ["Ti", 0.0208, 0.3606, 0.9507], ["O", 0.9311, 0.3236, 0.3844], ["Nd", 0.6488, 0.9971, 0.2787], ["Ti", 0.1229, 0.3966, 0.7029], ["O", 0.4793, 0.8113, 0.8487], ["Nd", 0.9334, 0.9058, 0.5202], ["O", 0.4478, 0.4574, 0.9776], ["Nd", 0.9612, 0.2119, 0.2094], ["O", 0.3383, 0.7435, 0.6504], ["Nd", 0.3482, 0.2956, 0.8867], ["O", 0.1482, 0.5493, 0.6393], ["O", 0.1472, 0.7436, 0.1603], ["Ti", 0.3833, 0.0568, 0.4112], ["O", 0.4576, 0.3762, 0.4783], ["O", 0.022, 0.1984, 0.9972], ["O", 0.0172, 0.4139, 0.1117], ["O", 0.2244, 0.1256, 0.8046], ["O", 0.0743, 0.0326, 0.1617], ["O", 0.7029, 0.5756, 0.0318], ["Ti", 0.2422, 0.8014, 0.5247], ["O", 0.3051, 0.1421, 0.5465], ["O", 0.894, 0.0775, 0.3994], ["O", 0.5374, 0.4335, 0.2231], ["Ti", 0.6109, 0.7447, 0.4574], ["Ti", 0.8415, 0.3483, 0.7082], ["Nd", 0.9138, 0.0843, 0.8273], ["O", 0.4635, 0.5608, 0.7509], ["O", 0.6424, 0.2846, 0.3764], ["O", 0.9152, 0.6326, 0.1636], ["O", 0.2109, 0.4221, 0.4054], ["Ti", 0.8382, 0.7193, 0.284]]}, "run_times": ["r²SCAN and HSE06 on the channel's crystal in our DFT code (8 atoms): 85 s on 16 vCPUs (Intel Xeon).", "melt, quench and vibrations of the glass with PET-MAD, 6 runs (98 atoms): 1,600 to 2,170 s each on 4 vCPUs (AMD EPYC).", "r²SCAN relaxation of the glass in our DFT code, 6 runs (98 atoms): 562 to 1,121 s each on 16 vCPUs (Intel Xeon).", "levels of the glass in our DFT code, once with HSE06 and twice with dielectric-dependent PBE0, 6 runs (98 atoms): 408 to 662 s each on 16 vCPUs (Intel Xeon).", "melt and quench of the insulator on the channel with PET-MAD, 10 runs (226 atoms): 522 to 1,366 s each on 16 vCPUs (AMD EPYC, Intel Xeon).", "r²SCAN relaxation of the stack in our DFT code, 10 runs (226 atoms): 330 to 969 s each on 16 vCPUs (AMD EPYC, Intel Xeon)."]}